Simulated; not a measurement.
{"film": "borosilicate glass with four B to 15 Si", "gas": "CO₂", "method": "Plane-wave PAW DFT in VASP 6.6.1, at Γ, in fixed periodic cells with one neutral molecule or atom of the gas. The learned potential PET-MAD-S 1.6, with D3, proposed the sites and paths, and chose the optimiser's steps. Any structure here was then relaxed on r²SCAN+rVV10's own forces, with a cutoff of 400 eV and VASP's standard PAW datasets for most non-metals. Those settings also gave the vibrations, and leave multiple bonds such as N₂'s about 1% too long. Energies are single points at those structures, with more accurate datasets and a cutoff of 600 eV, in r²SCAN+rVV10, rev-vdW-DF2, PBE0-D3(BJ) and r²SCAN. The last lacks long-range dispersion, and any of them may prefer another site or path than the first's. Spin is assumed to be absent. Energies have no zero-point or thermal term, unless they say so.", "cells": "The film is modelled by 5 periodic cells, with no surface, which were chosen from 12 for a low energy and a wide gap. Each was built from chosen groups, with no dangling bond, by Wooten, Winer and Weaire's bond switching on our own rough springs, at a chosen 2.12 g/cm³, so its chemistry is assumed, and a deposited film has more defects. The learned potential PET-MAD-S 1.6 then relaxed each, with or without a brief anneal, and kept whichever of 40 or more local disturbances lowered it, and r²SCAN+rVV10 relaxed it to zero stress. This case tried 5 of them, with their atoms relaxed again in VASP.", "check_against_measurements": "This case has no verdict of its own. r²SCAN+rVV10's medians, with zero-point energy, were compared with measurements by marks that were set beforehand. Plain, melt-quenched amorphous SiO₂ passes, against silica glass. For He, Ne, H₂, O₂, Ar and N₂ the barriers to diffusion are off by 0.11 eV (14%) on average, and the permeabilities, at 200 to 1,000 °C, by a factor of 5. With Kr too, the permeabilities' activation energies are off by 0.16 eV (19%). Ar's barriers are too high, and O₂'s and N₂'s too low. SiO₂ of ordinary density that was built by bond switching is too open: its permeabilities are about 30 times too high, and their activation energies just miss their mark of 25%. A looser set of four barriers to diffusion, whose real films may differ from these cells, is off by 44%, and misses its mark of 35%. He's in amorphous ZrSiO₄ is within 1%, and water's is too low by under 10% in SiO₂ and by about a quarter in porous SiCOH, but H₂'s in hydrogenated carbon is six times too high. Against membranes that probably have pores or defects, with no mark, the activation energies of He and H₂ in SiC:H are six to eight times too high, and in the most methylated SiCOH, He's is about 20% too high and CO₂'s a third of the measured one. So a deposited film may pass a gas far more easily than these cells do.", "known_errors": "These are of the barrier to permeation in r²SCAN+rVV10, with percentages of the values' mean size. A case's cells scatter by 0.42 eV (37%) on average, as a standard deviation, so a median of five is itself rough. In cells of 22 films, nearly all of light elements, eight k-points or single points in a second code (our DFT code) each moved it by under 0.01 eV (under 1%) on average. Relaxing at the final settings moved it by 0.02 eV (1%), mostly through one cell that fell by a fifth. In the learned potential, eight copies of the cell with one molecule lowered it by 0.04 eV (3%) on average, and by up to 0.12 eV, in the 20 that converged. A harder search from another seed gave the same value, to 0.03 eV, in 24 of 28 cells, a lower one in two, a higher one in one, and no path in one. ", "film_alone": {"atoms_in_a_cell": {"Si": 30, "B": 8, "O": 72}, "density_g_per_cm3": 2.19, "median_gap_at_Γ_eV": {"r²SCAN+rVV10": 6.21, "rev-vdW-DF2": 5.44, "PBE0-D3(BJ)": 8.28, "r²SCAN": 6.35}}, "definitions": "A cell's path is the lowest that was found on which the gas can go on without end, in any one direction, through the periodic film. A window is a narrow place between two voids, and a top is a maximum of the energy along a path. The barrier to permeation is the highest top's energy minus the free gas's, and is negative where the whole path lies below that. The barrier to diffusion is that top's energy minus the cell's lowest site's, for a gas that has come to equilibrium among the sites. The gas has to stay whole, with no new covalent bond, though it may bind to a metal's ion, and H₂O, NH₃, HF and H₂ to any cation. Nothing here includes pinholes, cracks, grain boundaries, pores wider than a cell or transport after a reaction, any of which can carry far more in a real film. The potential searched the windows, dropping any hop in which the gas reacts, and it alone shows that a path joins up. DFT converged those of its tops that could be the highest, and their rivals, and then relaxed to both sides of the highest. A ring is a loop of the film's bonds at that top. The gas is followed in straight lines from the top to the minima on both sides, and may cross the smallest ring well before or after the top, which counts only if that ring is still whole. A larger ring is also named if one was found around the gas at the top. A top's lowest vibration is taken for the one along the path, and is left out. The gas's vibrations are harmonic, with the film held. One whose force constant is negative or under 0.05 eV/Å² is listed as soft, and is raised to that wherever it's used. The film's strain energy is that of its atoms as they stand, with the gas taken away, minus the relaxed film's. Two of the film's atoms count as bonded up to 0.33 Å beyond their covalent radii's sum, but not a metal to a metal, Si or Ge, nor two cations that only share an edge. A bond is listed as broken or made only if their distance also changes by more than 0.5 Å.", "cells_with_a_value": 5, "doubts": ["Some of these results are doubtful; see the notes after them."], "median_barrier_to_permeation_eV": {"r²SCAN+rVV10": 0.71, "rev-vdW-DF2": 0.83, "PBE0-D3(BJ)": 0.92, "r²SCAN": 1.06}, "methods_with_dispersion_agree_on_that": {"on_the_sign": true, "spread_eV": 0.21, "as_a_percent_of_r²SCAN+rVV10's": 30}, "median_barrier_to_diffusion_eV": {"r²SCAN+rVV10": 1.27, "rev-vdW-DF2": 1.28, "PBE0-D3(BJ)": 1.36, "r²SCAN": 1.29}, "r²SCAN+rVV10's_medians_with_the_gas's_zero-point_energy_eV": {"permeation": 0.75, "diffusion": 1.28}, "rough_permeability": {"about": "By transition-state theory at each cell's highest top alone: (kT/h) × (q_top/q_gas) × exp(−E/kT) × L²/(3V) ÷ RT. E is the barrier to permeation with no zero-point energy, L the path's repeat and V the cell's volume. q_top is the partition function of the gas's vibrations there, less the lowest, and q_gas the free ideal gas's in a unit volume, both from the bottoms of their wells. Every method takes r²SCAN+rVV10's vibrations. For a dilute gas, the flux through a film is this times the difference in pressure, divided by the thickness. It leaves out other paths and tops, tunnelling, the film's own motion and any change in the film on heating. It's therefore uncertain by a power of ten at best, and by many where the barrier is high, the film is cold or the cells differ. At 25 °C the median cell's lowest site would be half full at about 1e4 Pa, above which the gas isn't dilute and this may not hold.", "median_log10_of_mol_per_m_s_Pa": {"25 °C": {"r²SCAN+rVV10": -28.9, "rev-vdW-DF2": -31.0, "PBE0-D3(BJ)": -32.4, "r²SCAN": -34.9}, "200 °C": {"r²SCAN+rVV10": -24.1, "rev-vdW-DF2": -25.5, "PBE0-D3(BJ)": -26.3, "r²SCAN": -27.9}, "400 °C": {"r²SCAN+rVV10": -21.7, "rev-vdW-DF2": -22.6, "PBE0-D3(BJ)": -23.2, "r²SCAN": -24.3}, "900 °C": {"r²SCAN+rVV10": -19.0, "rev-vdW-DF2": -19.6, "PBE0-D3(BJ)": -19.9, "r²SCAN": -20.5}}, "r²SCAN+rVV10's_in_each_cell": {"25 °C": [-18.0, -28.9, -33.6, -25.2, -32.0], "200 °C": [-17.0, -24.1, -27.2, -21.5, -26.1], "400 °C": [-16.4, -21.7, -23.9, -19.6, -23.0], "900 °C": [-15.6, -19.0, -20.4, -17.5, -19.7]}}, "by_cell": {"cell 1": {"search": "The potential tried 71 windows and relaxed 27 hops among 29 sites, in 21,433 force calls. The path repeats after 16.8 Å. DFT was run at 2 of its 11 tops, and at 0 of rival paths.", "highest_top": {"energy_above_the_free_gas_eV": {"r²SCAN+rVV10": 0.12, "rev-vdW-DF2": 0.33, "PBE0-D3(BJ)": 0.27, "r²SCAN": 0.44}, "r²SCAN+rVV10": {"it_is": "a converged saddle", "zero-point_energy_above_the_free_gas's_eV": 0.03, "gas's_wavenumbers_per_cm": [110, 120, 140, 230, 630, 640, 1350, 2410], "gas's_bonds_Å": [1.169, 1.169], "nearest_contacts_Å": "C···O 2.69, C···O 2.72, C···O 2.73, C···B 2.81, O···O 2.81, O···O 2.93", "gas's_Bader_charge": -0.02, "from_its_centre_to_the_untouched_film's_nearest_atom_Å": 2.44, "film's_largest_move_Å": "O 0.53", "film's_strain_energy_eV": 0.19, "film's_bonds_changed": "none", "gas's_atoms_from_its_centre_Å": "C 0.00 0.01 -0.01; O 0.97 -0.51 -0.41; O -0.97 0.50 0.42", "film's_atoms_within_4_Å_of_that_centre": "O 0.50 -0.89 2.48; O 0.06 2.46 -1.20; O -1.31 0.56 -2.34; B -0.26 -1.92 2.01; O -1.61 -1.82 1.86; O 2.23 2.23 -0.34; B 1.08 2.97 -0.50; Si -1.24 2.16 -2.08; O -0.32 -1.92 -2.63; O 0.01 1.75 2.92; O 0.34 -3.07 1.61; Si 0.71 0.38 3.44; Si -1.35 -0.80 -3.20; O -2.57 2.72 -1.36"}}, "barrier_to_diffusion_eV": {"r²SCAN+rVV10": 0.57, "rev-vdW-DF2": 0.72, "PBE0-D3(BJ)": 0.68, "r²SCAN": 0.61}, "the_step_across_that_top_in_r²SCAN+rVV10": {"gas's_move_Å": 3.2, "film's_largest_move_Å": 0.3, "smallest_ring_found_that_the_gas_passes_through": "Si₇B₃O₁₀", "top_above_the_minima_on_its_two_sides,_at_the_relaxations'_settings_eV": [0.5, 0.16]}}, "cell 2": {"search": "The potential tried 72 windows and relaxed 34 hops among 30 sites, in 28,643 force calls. The path repeats after 12.0 Å. DFT was run at 2 of its 9 tops, and at 4 of rival paths.", "highest_top": {"energy_above_the_free_gas_eV": {"r²SCAN+rVV10": 0.71, "rev-vdW-DF2": 0.83, "PBE0-D3(BJ)": 0.92, "r²SCAN": 1.06}, "r²SCAN+rVV10": {"it_is": "a converged saddle", "zero-point_energy_above_the_free_gas's_eV": 0.04, "gas's_wavenumbers_per_cm": [130, 190, 230, 260, 590, 640, 1350, 2410], "gas's_bonds_Å": [1.167, 1.17], "nearest_contacts_Å": "C···O 2.32, O···O 2.63, O···O 2.67, O···B 2.70, O···O 2.75, O···O 2.75", "gas's_Bader_charge": -0.05, "from_its_centre_to_the_untouched_film's_nearest_atom_Å": 1.98, "film's_largest_move_Å": "O 0.58", "film's_strain_energy_eV": 0.54, "film's_bonds_changed": "none", "gas's_atoms_from_its_centre_Å": "C 0.01 -0.01 0.02; O -0.89 -0.72 0.21; O 0.88 0.73 -0.23", "film's_atoms_within_4_Å_of_that_centre": "O 0.77 -0.39 2.18; O -1.56 2.41 -0.73; O 0.35 -2.93 -0.63; O -2.62 0.15 -1.57; B 0.48 1.24 -2.85; O -1.01 -1.64 -2.57; Si -2.85 1.42 -0.60; Si 0.05 0.67 3.17; O -2.98 0.93 0.91; O 1.51 0.36 -2.88; Si 1.79 -1.65 2.25; Si -1.81 -0.31 -2.90; O 0.30 2.17 2.64; O 3.01 -1.12 -1.23; O 2.90 -1.53 1.09; O 0.59 2.50 -2.34; O -0.76 0.85 -3.32; O -1.55 0.47 3.14; Si -0.21 -2.97 -2.16; O 0.94 -3.00 1.97; B 3.22 -1.95 -0.17; Si -0.63 3.35 -1.67; Si 3.00 -0.01 -2.38; Si 0.29 -3.83 0.73; Si -2.82 1.23 2.48"}}, "barrier_to_diffusion_eV": {"r²SCAN+rVV10": 1.27, "rev-vdW-DF2": 1.26, "PBE0-D3(BJ)": 1.36, "r²SCAN": 1.29}, "the_step_across_that_top_in_r²SCAN+rVV10": {"gas's_move_Å": 3.9, "film's_largest_move_Å": 0.6, "smallest_ring_found_that_the_gas_passes_through": "Si₆B₂O₈", "top_above_the_minima_on_its_two_sides,_at_the_relaxations'_settings_eV": [0.45, 0.9]}}, "cell 3": {"search": "The potential tried 72 windows and relaxed 34 hops among 40 sites, in 24,669 force calls. The path repeats after 11.7 Å. DFT was run at 2 of its 6 tops, and at 1 of rival paths.", "highest_top": {"energy_above_the_free_gas_eV": {"r²SCAN+rVV10": 0.98, "rev-vdW-DF2": 1.14, "PBE0-D3(BJ)": 1.18, "r²SCAN": 1.35}, "r²SCAN+rVV10": {"it_is": "a converged saddle", "zero-point_energy_above_the_free_gas's_eV": 0.05, "gas's_wavenumbers_per_cm": [150, 190, 270, 280, 620, 620, 1340, 2400], "gas's_bonds_Å": [1.168, 1.169], "nearest_contacts_Å": "C···O 2.43, O···O 2.54, C···O 2.57, O···O 2.58, C···O 2.65, O···O 2.83", "gas's_Bader_charge": -0.04, "from_its_centre_to_the_untouched_film's_nearest_atom_Å": 1.88, "film's_largest_move_Å": "O 0.58", "film's_strain_energy_eV": 0.59, "film's_bonds_changed": "none", "gas's_atoms_from_its_centre_Å": "C 0.01 0.00 0.00; O -0.33 -0.63 -0.93; O 0.32 0.63 0.93", "film's_atoms_within_4_Å_of_that_centre": "O -2.02 1.32 -0.28; O 1.68 1.09 -1.62; O -1.88 -0.68 1.73; O 1.11 -2.44 0.14; O 2.68 -0.27 0.43; Si -2.63 0.60 1.04; O -0.74 1.64 -2.57; Si -2.17 1.30 -1.90; Si 3.02 0.51 -0.95; Si 2.50 -1.86 0.76; Si 0.79 1.28 -2.95; B 0.23 -3.37 0.62; O -1.10 -3.24 0.38; O 0.12 -1.84 2.97; B 1.38 -1.28 3.01; O -2.75 -0.14 -2.37; Si -1.43 -1.35 3.13; O -2.66 1.69 2.21; O 0.84 -0.09 -3.79; O 2.41 -1.93 2.37; O 1.56 -0.07 3.59"}}, "barrier_to_diffusion_eV": {"r²SCAN+rVV10": 1.46, "rev-vdW-DF2": 1.53, "PBE0-D3(BJ)": 1.57, "r²SCAN": 1.54}, "the_step_across_that_top_in_r²SCAN+rVV10": {"gas's_move_Å": 4.6, "film's_largest_move_Å": 0.5, "smallest_ring_found_that_the_gas_passes_through": "Si₆BO₇", "top_above_the_minima_on_its_two_sides,_at_the_relaxations'_settings_eV": [1.41, 0.03]}}, "cell 4": {"search": "The potential tried 74 windows and relaxed 55 hops among 27 sites, in 36,560 force calls. The path repeats after 20.0 Å. DFT was run at 3 of its 12 tops, and at 2 of rival paths.", "highest_top": {"energy_above_the_free_gas_eV": {"r²SCAN+rVV10": 0.53, "rev-vdW-DF2": 0.83, "PBE0-D3(BJ)": 0.73, "r²SCAN": 0.91}, "r²SCAN+rVV10": {"it_is": "a converged saddle", "zero-point_energy_above_the_free_gas's_eV": 0.04, "gas's_wavenumbers_per_cm": [110, 140, 210, 250, 620, 630, 1350, 2410], "gas's_bonds_Å": [1.167, 1.168], "nearest_contacts_Å": "C···O 2.49, O···O 2.63, O···B 2.67, O···O 2.77, O···O 2.78, O···O 2.84", "gas's_Bader_charge": -0.03, "from_its_centre_to_the_untouched_film's_nearest_atom_Å": 1.81, "film's_largest_move_Å": "O 0.76", "film's_strain_energy_eV": 0.47, "film's_bonds_changed": "none", "gas's_atoms_from_its_centre_Å": "C 0.00 0.00 0.00; O 0.09 -0.89 0.75; O -0.09 0.90 -0.75", "film's_atoms_within_4_Å_of_that_centre": "O 1.80 1.09 1.34; O 2.74 -0.53 -0.56; B -2.55 0.01 -1.30; O 0.98 -2.09 -1.84; O -0.59 1.39 2.56; O -1.15 -2.78 -0.62; Si 0.79 2.09 2.10; O -2.94 -0.88 -0.33; Si 2.94 0.03 0.96; O -1.88 -0.37 -2.43; O -2.87 1.32 -1.16; Si -2.45 -2.34 0.19; Si 2.52 -1.90 -1.39; O 0.43 3.29 1.08; O -2.13 -2.23 1.75; Si -0.28 -3.07 -1.93; O 2.92 -1.19 2.01; B 1.01 3.76 -0.06"}}, "barrier_to_diffusion_eV": {"r²SCAN+rVV10": 1.06, "rev-vdW-DF2": 1.28, "PBE0-D3(BJ)": 1.18, "r²SCAN": 1.13}, "the_step_across_that_top_in_r²SCAN+rVV10": {"gas's_move_Å": 4.8, "film's_largest_move_Å": 0.6, "smallest_ring_found_that_the_gas_passes_through": "Si₈O₈", "larger_ring_found_around_the_gas_at_the_top": "Si₉BO₁₀", "top_above_the_minima_on_its_two_sides,_at_the_relaxations'_settings_eV": [1.09, 0.25]}}, "cell 5": {"search": "The potential tried 72 windows and relaxed 31 hops among 38 sites, in 25,504 force calls. The path repeats after 11.5 Å. DFT was run at 5 of its 7 tops, and at 0 of rival paths.", "highest_top": {"energy_above_the_free_gas_eV": {"r²SCAN+rVV10": 0.9, "rev-vdW-DF2": 1.21, "PBE0-D3(BJ)": 1.06, "r²SCAN": 1.28}, "r²SCAN+rVV10": {"it_is": "a converged saddle", "zero-point_energy_above_the_free_gas's_eV": 0.04, "gas's_wavenumbers_per_cm": [120, 130, 250, 290, 620, 630, 1350, 2410], "gas's_bonds_Å": [1.164, 1.171], "nearest_contacts_Å": "C···O 2.39, O···O 2.63, O···O 2.66, O···O 2.67, O···O 2.79, C···O 2.83", "gas's_Bader_charge": -0.03, "from_its_centre_to_the_untouched_film's_nearest_atom_Å": 1.78, "film's_largest_move_Å": "O 0.81", "film's_strain_energy_eV": 0.66, "film's_bonds_changed": "none", "gas's_atoms_from_its_centre_Å": "C 0.00 0.00 0.00; O 0.68 -0.24 -0.92; O -0.67 0.24 0.92", "film's_atoms_within_4_Å_of_that_centre": "O -1.39 -1.94 -0.21; O -2.07 -0.03 -1.94; O 1.39 1.54 2.00; O 1.95 2.08 -0.50; O -0.40 2.83 0.57; Si 1.19 2.62 0.81; Si -2.63 -1.20 -0.97; O 1.18 -2.84 -0.05; Si -0.27 -3.00 -0.70; O -3.52 -0.52 0.20; B -1.62 0.31 -3.18; O -0.02 -1.38 3.34; O -0.14 -2.83 -2.28; O -0.77 1.36 -3.32; Si 2.83 1.67 -1.80; Si 0.82 1.55 3.51; O -0.61 0.84 3.81; O 1.87 1.58 -3.11; O 3.64 0.29 -1.54"}}, "barrier_to_diffusion_eV": {"r²SCAN+rVV10": 1.39, "rev-vdW-DF2": 1.55, "PBE0-D3(BJ)": 1.42, "r²SCAN": 1.43}, "the_step_across_that_top_in_r²SCAN+rVV10": {"gas's_move_Å": 3.2, "film's_largest_move_Å": 0.7, "smallest_ring_found_that_the_gas_passes_through": "Si₆B₂O₈", "larger_ring_found_around_the_gas_at_the_top": "Si₈B₂O₁₀", "top_above_the_minima_on_its_two_sides,_at_the_relaxations'_settings_eV": [0.16, 0.65]}}}, "notes_on_the_results": {"doubts": ["In cell 5, 1 of r²SCAN+rVV10's relaxations to a site didn't converge, so a lower site may have been missed."]}, "run_times": ["r²SCAN+rVV10 relaxation and vibrations of the free gas, in VASP (3 atoms): 608 s on 16 vCPUs (Intel Xeon).", "single points in r²SCAN+rVV10, then rev-vdW-DF2, then r²SCAN, then PBE0-D3(BJ), in VASP, 16 runs (3 to 113 atoms): 222 to 1,874 s each on 16 vCPUs (AMD EPYC, Intel Xeon).", "r²SCAN+rVV10 relaxation of the film alone, in VASP, 10 runs (110 atoms): 258 to 868 s each on 16 vCPUs (AMD EPYC, Intel Xeon).", "the search for sites and paths with the learned potential PET-MAD-S 1.6, 5 runs (113 atoms): 2,433 to 9,438 s each on 16 vCPUs (AMD EPYC, Intel Xeon).", "r²SCAN+rVV10 relaxation of the gas at a site, in VASP, 17 runs (113 atoms): 190 to 2,316 s each on 16 vCPUs (AMD EPYC, Intel Xeon).", "r²SCAN+rVV10 search for the saddle at a top, in VASP, 21 runs (113 atoms): 486 to 1,206 s each on 16 vCPUs (AMD EPYC, Intel Xeon).", "r²SCAN+rVV10 relaxations from both sides of the highest top, in VASP, 5 runs (113 atoms): 1,205 to 2,822 s each on 16 vCPUs (AMD EPYC, Intel Xeon).", "single points in r²SCAN+rVV10, in VASP, 10 runs (110 atoms): 228 to 542 s each on 16 vCPUs (AMD EPYC, Intel Xeon).", "r²SCAN+rVV10 vibrations of the gas in the held film, in VASP, 10 runs (113 atoms): 1,087 to 1,646 s each on 16 vCPUs (AMD EPYC, Intel Xeon)."]}